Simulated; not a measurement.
{"material": "amorphous Si₃N₄", "defect": "Mn in place of Si", "method": "These results are calculated by density functional theory, in the hybrid HSE06 unless a key names another functional. The film is modelled by 6 periodic cells, with no surface, which were chosen from 32 for a low energy, a wide gap and few dangling bonds. First learned NEP potentials quenched them from the melt at about 20 K/ps and a chosen density, with springs against gas molecules, and the learned PET-MAD-S 1.6 annealed those. r²SCAN then aged each by keeping whichever of over 100 local disturbances lowered it, and r²SCAN+rVV10 relaxed it to zero stress. Plain r²SCAN then relaxed its atoms once more. Each site is a random Si atom of a cell. The film only relaxes about the defect, and isn't melted or annealed with it, so an impurity that was there during growth may be bonded otherwise. Our plane-wave PAW DFT code relaxed each charge at fixed volume and spin, first in r²SCAN (500 eV) from distorted starts and from the neighbouring charges' structures, and then in HSE06 (450 eV) from the best of those, at Γ. Spin–orbit coupling and zero-point motion are left out. Charged cells have Kumagai and Oba's correction, and vertical levels that of Gake et al., both in our own code, with the film's dielectric constants from perturbation theory in r²SCAN, at Γ in one to three of its cells.", "known_error": "In our tests, mostly on vacancies, H and main-group guests in oxides and nitrides, a site's thermodynamic level in HSE06 moved by 0.05 eV in VASP at the same structures (root mean square), by 0.2 in a cell four times as large, and by 0.2 with 60% more starts, which moved a mean of six sites by 0.1. Most hardly moved, and a few by 1 eV or more. Those starts moved HSE06's vertical levels by 0.4 eV, and formation energies in both HSE06 and r²SCAN by 0.2, apart from two sites in Si₃N₄. Where we compared them, HSE06's gaps of such cells lay from about 1.5 eV under measured ones (SiO₂ and AlN) to about 1 over (Nb₂O₅), so whether a level near an edge is in a real film's gap isn't settled.", "check_against_measurements": "We found no measured level of an identified defect in an amorphous nitride. In HSE06, eleven vertical levels in amorphous oxides were 0.9 eV from measured absorption, photoemission and detrapping energies (root mean square), which misses our bar of 0.6, though an absorption also has the attraction that these leave out. The error in a change was 1.2 eV, against 2.1 for predicting none. HSE06's thermodynamic levels in two silicate glasses failed against redox potentials in melts: under 80% of pairs were in order, and changes were worse than predicting none. A melt compensates each charge and these cells don't, and the errors follow the defect's charge, by about 1 eV for each unit.", "definitions": "A level is the Fermi level at which two relaxed charges are equal in energy, whatever barrier lies between them. A vertical level keeps the atoms of its first charge, and has no attraction between electron and hole. Each method's edges are its own highest filled and lowest empty levels of the same cell with nothing added. They can be tail states, and they and the film's own traps can lie on the miscoordinated atoms that a fast quench leaves. U is the level at which a charge gains an electron less that at which it loses one. It is given only at sites where every carrier is on or beside the defect, and the spin on the Mn changes in both steps with no bond between anions made or broken, so its mean needn't be the difference of the mean levels. A carrier counts as spread if under about half of it lies in a sphere of 15 atoms' volume. So small a cell can't hold a shallow, hydrogen-like state. A state with no unpaired electron is spin-restricted. Each method has its own state of each charge, which is the lowest that it found, except that one with a spread carrier has to be 0.7 eV lower to count, and one with a carrier trapped elsewhere 0.5 eV. Charges that weren't tried can be lower, as the film itself can trap further carriers. A bond is any contact within 0.45 Å of the covalent radii's sum that no third atom bridges at over 80°. Formation energies have the Fermi level at the method's own valence edge, and exchange atoms with δ-Mn and Si. They leave out what the glass itself gained, where undoing the defect shows a gain. If the Mn held all the change, its formal valence would be the charge plus 4. An atom's spin or share is that in its Voronoi cell.", "charges_tried": ["+1", "0", "−1", "−2"], "site": "2 of 6", "place_angstrom": [1.14, 0.17, 8.07], "bonds_of_the_Si_that_was_there_in_r2scan": "N at 1.71, N at 1.73, N at 1.74, N at 1.78 Å", "the_host_cells_atoms_by_number_of_bonds_in_r2scan": {"N": {"2": 1, "3": 60, "4": 3}, "Si": {"4": 46, "5": 2}}, "structure_before_relaxing_made_from_the_r2scan_host": {"lattice_angstrom": [[10.619, -0.158, -0.106], [-0.158, 10.69, -0.141], [-0.106, -0.141, 10.479]], "positions_angstrom": {"N1": [0.55, 4.46, 7.62], "N2": [4.6, 6.64, 1.6], "N3": [0.06, 0.04, 9.48], "N4": [8.17, 7.61, 5.54], "N5": [5.01, 1.41, 7.91], "N6": [9.99, 6.92, 7.73], "N7": [3.79, 0.19, 2.84], "N8": [1.54, 6.43, 2.78], "N9": [5.34, 2.45, 2.53], "N10": [9.63, 4.79, 9.61], "N11": [8.57, 9.39, 0.23], "N12": [2.85, 2.61, 3.83], "N13": [8.96, 4.4, 1.33], "N14": [6.06, 8.9, 1.23], "N15": [9.39, 5.34, 3.94], "N16": [0.97, 1.73, 7.36], "N17": [8.9, 1.53, 7.37], "N18": [7.3, 2.91, 9.3], "N19": [1.65, 4.62, 5.12], "N20": [2.07, 8.1, 8.61], "N21": [0.48, 9.07, 1.73], "N22": [0.34, 3.34, 2.8], "N23": [2.88, 5.61, 7.9], "N24": [4.03, 3.67, 6.18], "N25": [1.42, 6.94, 6.08], "N26": [4.28, 9.87, 5.14], "N27": [3.47, 9.45, 0.34], "N28": [5.15, 1.53, 4.97], "N29": [1.36, 10.52, 4.1], "N30": [-0.05, 8.21, 4.43], "N31": [8.09, 2.64, 3.16], "N32": [10.11, 2.69, 4.92], "N33": [9.4, 1.93, 0.3], "N34": [3.03, 3.09, 8.62], "N35": [6.72, 2.96, 6.47], "N36": [8.3, 8.12, 2.8], "N37": [1.63, 1.11, 1.49], "N38": [6.93, 7.29, 7.66], "N39": [3.98, 5.3, 3.74], "N40": [2.85, 8.22, 4.15], "N41": [4.43, 7.19, 9.51], "N42": [4.89, 9.41, 8.45], "N43": [5.58, 4.73, 8.1], "N44": [5.77, 7.71, 4.06], "N45": [2.2, 6.57, 0.4], "N46": [4.1, 1.62, 0.25], "N47": [9.72, 0.06, 5.54], "N48": [6.36, 5.55, 5.37], "N49": [7.35, 0.08, 9.34], "N50": [6.81, -0.2, 6.52], "N51": [6.74, 5.3, 2.7], "N52": [0.83, 9.57, 6.78], "N53": [9.88, 0.44, 2.74], "N54": [7.0, 0.95, 1.13], "N55": [2.98, 3.95, 1.55], "N56": [4.83, 7.48, 6.45], "N57": [7.17, 5.92, -0.07], "N58": [9.87, 6.99, 0.83], "N59": [8.34, 4.55, 7.32], "N60": [5.41, 4.22, 0.36], "N61": [8.78, 9.35, 7.65], "N62": [2.68, 0.18, 8.81], "N63": [6.59, 10.54, 3.47], "N64": [0.72, 2.88, 10.04], "Si65": [0.19, 9.79, 5.16], "Si66": [4.62, 8.1, 0.63], "Si67": [0.58, 10.62, 2.52], "Si68": [3.36, 0.32, 1.18], "Si69": [1.91, 2.86, 2.38], "Si70": [5.16, 2.37, 6.41], "Si71": [6.01, 0.01, 8.06], "Si72": [3.22, 4.07, 4.69], "Si73": [8.54, 7.73, 7.23], "Si74": [5.89, 0.03, 5.09], "Si75": [6.84, 1.52, 2.72], "Si76": [4.31, 8.19, 5.04], "Si77": [7.69, 1.59, 10.31], "Si78": [8.51, -0.06, 6.72], "Si79": [5.98, 5.63, 1.19], "Si80": [5.6, 5.83, 3.87], "Si81": [3.21, 9.35, 9.07], "Si82": [0.13, 4.29, 4.31], "Si83": [1.45, 7.29, 4.33], "Si84": [6.7, 8.83, 2.92], "Si85": [3.69, 1.57, 9.02], "Si86": [9.71, 1.98, 3.33], "Si87": [8.93, 9.93, 9.21], "Si88": [9.95, 3.58, 0.15], "Si89": [8.23, 4.39, 2.87], "Si90": [1.65, 5.39, 6.66], "Si91": [4.47, 3.08, 1.15], "Si92": [3.94, 4.32, 7.79], "Si93": [1.3, 3.11, 8.44], "Si94": [10.22, 1.64, 6.21], "Si95": [6.99, 10.07, 0.37], "Si96": [4.25, 1.71, 3.57], "Si97": [9.39, 8.5, 1.46], "Si98": [3.05, 5.73, 2.02], "Si99": [9.09, 7.19, 4.14], "Si100": [6.51, 7.19, 5.89], "Si101": [0.37, 1.46, 0.15], "Si102": [8.85, 5.76, 0.32], "Si103": [7.93, 2.86, 7.65], "Si104": [2.77, 6.66, 9.3], "Si105": [0.94, 7.31, 1.36], "Si106": [5.31, 7.75, 8.09], "Si107": [6.71, 4.64, 6.7], "Si108": [2.96, 9.94, 4.0], "Si109": [6.38, 4.36, 9.57], "Si110": [0.9, 7.96, 7.35], "Si111": [9.78, 5.19, 8.0], "Mn112": [1.14, 0.17, 8.07]}}, "gap_in_hse06_ev": 4.48, "gap_in_r2scan_ev": 3.59, "levels": [{"charges": "+1/0", "above_valence_edge_in_hse06_ev": 0.15, "below_conduction_edge_in_hse06_ev": 4.33, "above_valence_edge_in_r2scan_ev": 0.08}, {"charges": "0/−1", "above_valence_edge_in_hse06_ev": 1.18, "below_conduction_edge_in_hse06_ev": 3.3, "above_valence_edge_in_r2scan_ev": 1.05}, {"charges": "−1/−2", "above_valence_edge_in_hse06_ev": 2.27, "below_conduction_edge_in_hse06_ev": 2.21, "above_valence_edge_in_r2scan_ev": 2.0}], "vertical_levels": [{"from_charge": "+1", "to_charge": "0", "above_valence_edge_in_hse06_ev": 0.91, "below_conduction_edge_in_hse06_ev": 3.57}, {"from_charge": "0", "to_charge": "−1", "above_valence_edge_in_hse06_ev": 2.09, "below_conduction_edge_in_hse06_ev": 2.38}, {"from_charge": "−1", "to_charge": "0", "above_valence_edge_in_hse06_ev": 0.39, "below_conduction_edge_in_hse06_ev": 4.09}, {"from_charge": "−1", "to_charge": "−2", "above_valence_edge_in_hse06_ev": 3.14, "below_conduction_edge_in_hse06_ev": 1.34}, {"from_charge": "−2", "to_charge": "−1", "above_valence_edge_in_hse06_ev": 1.44, "below_conduction_edge_in_hse06_ev": 3.04}], "u_by_charge_in_hse06_ev": {"0": 1.03, "−1": 1.09}, "states_in_hse06": [{"charge": "+1", "unpaired_electrons": 2, "carriers": "on or beside the defect", "lowest_of_the_charges_tried_at_fermi_levels": "below 0.15 eV", "formation_energy_in_r2scan_ev": 3.64, "correction_included_in_hse06_ev": 0.26, "bonds_of_the_added_Mn": "N at 1.73, N at 1.77, N at 1.79, N at 1.82 Å", "atoms_with_most_spin": [{"atom": "Mn112", "spin": 2.0}], "other_minima": [{"uncorrected_energy_over_this_in_hse06_ev": -0.22, "unpaired_electrons": 4, "carriers": "some trapped elsewhere in the film"}], "unpaired_electrons_tried_in_either_method": [0, 2, 4], "starts": {"HSE06": 2, "r²SCAN": 17}, "largest_force_ev_per_angstrom": 0.014}, {"charge": "0", "unpaired_electrons": 3, "carriers": "on or beside the defect", "lowest_of_the_charges_tried_at_fermi_levels": "above 0.15 eV and below 1.18 eV", "formation_energy_in_r2scan_ev": 3.71, "bonds_of_the_added_Mn": "N at 1.80, N at 1.82, N at 1.84, N at 1.88 Å", "atoms_with_most_spin": [{"atom": "Mn112", "spin": 2.85}], "other_minima": [{"uncorrected_energy_over_this_in_hse06_ev": 0.54, "unpaired_electrons": 1}], "unpaired_electrons_tried_in_either_method": [1, 3], "starts": {"HSE06": 2, "r²SCAN": 11}, "largest_force_ev_per_angstrom": 0.05, "relaxed_positions_of_atoms_that_moved_over_0.15_angstrom": {"N52": [0.83, 9.47, 6.62]}}, {"charge": "−1", "unpaired_electrons": 4, "carriers": "on or beside the defect", "lowest_of_the_charges_tried_at_fermi_levels": "above 1.18 eV and below 2.27 eV", "formation_energy_in_r2scan_ev": 4.77, "correction_included_in_hse06_ev": 0.14, "bonds_of_the_added_Mn": "N at 1.85, N at 1.91, N at 1.94, N at 1.95 Å", "atoms_with_most_spin": [{"atom": "Mn112", "spin": 3.65}], "unpaired_electrons_tried_in_either_method": [0, 2, 4], "starts": {"HSE06": 1, "r²SCAN": 15}, "largest_force_ev_per_angstrom": 0.034, "relaxed_positions_of_atoms_that_moved_over_0.15_angstrom": {"N3": [0.0, -0.04, 9.68], "N16": [1.05, 1.87, 7.24], "N52": [0.77, 9.45, 6.62], "N62": [2.71, 0.26, 8.99]}}, {"charge": "−2", "unpaired_electrons": 5, "carriers": "on or beside the defect", "lowest_of_the_charges_tried_at_fermi_levels": "above 2.27 eV", "formation_energy_in_r2scan_ev": 6.76, "correction_included_in_hse06_ev": 0.71, "bonds_of_the_added_Mn": "N at 1.97, N at 1.99, N at 2.01, N at 2.05 Å", "atoms_with_most_spin": [{"atom": "Mn112", "spin": 4.46}], "unpaired_electrons_tried_in_either_method": [1, 3, 5], "starts": {"HSE06": 1, "r²SCAN": 14}, "largest_force_ev_per_angstrom": 0.042, "relaxed_positions_of_atoms_that_moved_over_0.15_angstrom": {"N1": [0.58, 4.58, 7.71], "N3": [-0.07, 0.0, 9.74], "N16": [1.01, 1.99, 7.23], "N52": [0.89, 9.41, 6.55], "N62": [2.75, 0.23, 9.07]}}]}